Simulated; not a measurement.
{"film": "amorphous In–Zn oxide (In:Zn = 1:2)", "defect": "two H in an oxygen vacancy", "method": "Plane-wave PAW DFT in VASP 6.6.1, with the potentials In_d, Ga_d_GW, Zn, O and H, at 450 eV, in a periodic amorphous cell of about 72 metal atoms, made self-consistent at the one k-point (¼, ¼, ¼). Each run begins with a rough one in PBEsol, which in a charged cell gives a BRMIX warning, as it starts from neutral atoms. Every run is a single point at a structure that r²SCAN relaxed in our DFT code, in a cell that a learned potential had quenched. A defect's structure is a minimum from a search about one site. It needn't be the lowest there, nor its charge the stable one. The cell has one defect for about 100 O, and a uniform background cancels any charge. Its O are matched to the perfect film's by the least movement, which also names any vacant site, and a distance from the defect is from the nearest of that site and its H. r²SCAN and LAK are meta-GGAs, and HSE06 is a screened hybrid. A shift is a core electron's binding energy, as XPS sees it, less its element's mean in the perfect cell. An initial-state shift has no hole, and is that of the depth of r²SCAN's 1s level, for the metals too. A shift with the hole comes from the cost in total energy of taking an electron from one atom's O 1s, In 3d, Ga 2p or Zn 2p shell and out of the cell, while the valence electrons relax, without spin, and the atoms and the other core electrons are held. That cost less the 1s level's depth is set against its mean over eight O, or two atoms of that metal, drawn at random from the perfect cell, and the difference is added to the initial-state shift. A defect's cell is aligned with the perfect one on the levels of the half of the atoms that lie furthest from the defect. The atoms described are any hydroxyl's O, the nearest metal to any H on metal and, where electrons are trapped, the nearby metal or pair of metals whose spheres gain most s electrons in r²SCAN. Beside an H, those must also match the metals that hold the electrons in our DFT code. If that leaves no O or no metal, the most changed one is added, which is that within 4 Å whose 1s level the defect moves most, up or down. In, Ga and Zn count as bonded to O within 2.65, 2.35 and 2.5 Å, and to H within 2.45, 2.2 and 2.25, and H to O within 1.3.", "film's_making": "The film is modelled by 7 cubic, periodic and stoichiometric cells of 156 atoms, with no surface and no hydrogen of their own. A learned potential cooled each from a melt, at 10 K/ps from 1,900 to 700 K, at no pressure. 1 more of this film's cells was dropped for beginning to crystallise. r²SCAN relaxed the cells to zero pressure, though a cube keeps a shear stress of about 1 GPa, and aged them: it put a vacancy (neutral, and +2) or a proton at each O, or a hydride beside each metal atom, relaxed, undid that and relaxed again, and kept any form that was over 0.04 eV lower with no O–O or metal–metal bond. A wider search can still find lower ones. A sputtered or ALD film isn't made so, and its structure may differ.", "known_errors": "An initial-state shift can have the wrong sign beside a defect: in our first 450 or so defects, r²SCAN's hole added 0.4 to 1.0 eV at a hydroxyl, and took 0.3 to 1.0 eV from a metal with trapped electrons, 0.2 ± 0.1 from a hydride's metal and 0.1 ± 0.2 from an O beside a vacancy. Beside a charged defect that was alone, with no free carriers, the shifts would be roughly 0.2 eV higher for each positive charge and lower for each negative one, which can be 100% of them, and that isn't added. The few drawn atoms leave the zero of the shifts with a hole unsure by about 0.04 eV, or 8% of a shift of 0.5 eV. In five defects' cells, a cutoff of 600 eV or four k-points moved r²SCAN's shifts by at most 0.01 eV, or 2% of their mean size. Between gases, such shifts were within about 5% of those of PySCF with all electrons, though each metal had only two or three gases. No larger cell was tried, and no second code has repeated a film.", "lab_check": "Against hydroxyls' measured O 1s shifts in eight crystalline hydroxides and oxyhydroxides, r²SCAN's were 14% (0.16 eV) off on average, mostly too small, which passes our bar of 25%. LAK's and HSE06's were 12% off. In amorphous InGaZnO₄, ZnGa₂O₄ and ZnAl₂O₄, seven separations of O 1s from a metal's line, less the same in that metal's own oxide, were 92% (0.23 eV) off in r²SCAN, which misses that bar, though the sources themselves scatter by 0.1 to 0.3 eV. The shifts of metal–metal bonds in GaSe and InSe had the right sign and were 33% too small, but are too few for a test. No shift at a vacancy or a hydride was checked.", "series": "XPS shifts: pairs of H in oxygen vacancies in amorphous In–Zn oxide (In:Zn = 1:2)", "cell": {"name": "cell 5, site 74", "atoms_with_no_defect": "In24 Zn48 O84", "side_Å": 12.48, "film's_density_g/cm³": 6.17}, "charge": "0", "hydrogen_is": "two H on metals", "metals_about_the_vacant_site_in_the_perfect_film": "InZn3", "atoms_within_4_Å_of_the_defect_or_described_below,_by_their_numbers_in_this_cell,_xyz_in_Å": "the vacant site: -0.66 -0.44 1.89; H 155: 0.00 0.00 0.00; H 156: -1.29 -1.31 1.87; Zn 45: 0.84 -0.95 1.01; Zn 62: -1.08 -2.06 3.29; In 5: -1.94 -0.16 0.62; O 99: -1.14 1.36 2.28; O 140: 1.05 -1.87 2.80; O 148: -1.89 1.59 -0.56; O 146: -2.08 -1.97 -0.50; Zn 31: -1.18 -3.50 0.48; O 91: -1.71 -3.83 2.32; O 153: -2.29 -0.61 4.17; O 147: 2.46 0.18 0.89; Zn 70: 0.11 1.50 3.67; In 11: -0.09 2.16 -1.84; O 108: -0.41 0.21 -2.81; O 75: 0.67 -2.82 0.33; Zn 39: 2.83 -0.06 -0.96; O 137: -3.78 0.34 1.56; O 77: 1.94 1.45 -1.83; Zn 53: -1.53 -1.34 -2.25; Zn 26: 1.93 2.21 0.92; In 12: -2.99 1.21 3.34; O 83: 0.47 3.31 -0.03; O 104: 2.14 -1.45 -2.13; O 121: -4.26 -2.81 1.40; Zn 42: 0.95 -2.90 -1.53; O 112: 0.54 0.28 5.09; In 1: -1.40 3.05 0.97; Zn 40: 1.40 -0.03 -3.28; O 74: -0.48 -3.26 4.77; In 8: 2.06 -0.76 4.21; Zn 47: 1.68 -3.49 1.84; O 128: 1.63 2.38 2.84; Zn 24: -3.90 -2.75 -0.53", "atoms": [{"line": "O 1s of atom 146", "is": "the most changed O within 4 Å", "neighbours_(and_how_many_O_each_metal_has)": "Zn at 1.94 Å (4 O), Zn at 1.98 Å (4 O), Zn at 2.02 Å (4 O), In at 2.13 Å (4 O)", "from_the_defect_Å": 2.59, "in_the_perfect_film": "Zn at 1.97 Å (4 O), Zn at 2.03 Å (4 O), In at 2.05 Å (4 O), Zn at 2.05 Å (4 O)", "moved_from_there_Å": 0.06, "initial-state_shift_in_r²SCAN_eV": -0.05, "of_which_the_change_from_the_perfect_film_eV": -0.51, "shift_with_the_hole_eV": {"r²SCAN": 0.03, "LAK": -0.01, "HSE06": 0.01}}, {"line": "Zn 2p of atom 45", "is": "the nearest metal to an H on metal", "neighbours": "O at 1.98, 2.00 and 2.02 Å; H at 1.62 Å; nearest metal Zn at 2.80 Å", "from_the_defect_Å": 1.62, "in_the_perfect_film": "O at 1.90, 1.92, 1.94 and 2.06 Å; nearest metal Zn at 2.66 Å", "moved_from_there_Å": 0.27, "initial-state_shift_in_r²SCAN_eV": 0.47, "of_which_the_change_from_the_perfect_film_eV": 0.34, "shift_with_the_hole_eV": {"r²SCAN": 0.14, "LAK": 0.11, "HSE06": 0.1}}, {"line": "Zn 2p of atom 62", "is": "the nearest metal to an H on metal", "neighbours": "O at 1.99, 2.08, 2.11 and 2.20 Å; H at 1.62 Å; nearest metal Zn at 3.05 Å", "from_the_defect_Å": 1.62, "in_the_perfect_film": "O at 2.04, 2.05, 2.08, 2.09 and 2.35 Å; nearest metal Zn at 3.03 Å", "moved_from_there_Å": 0.15, "initial-state_shift_in_r²SCAN_eV": 0.26, "of_which_the_change_from_the_perfect_film_eV": 0.1, "shift_with_the_hole_eV": {"r²SCAN": 0.0, "LAK": 0.0, "HSE06": -0.04}}], "other_atoms_within_4_Å": {"columns": "the atom (and its neighbours), its distance from the defect in Å, its initial-state shift in r²SCAN, and the change in that from the perfect film, in eV", "rows": ["In 5 (4 O and 2 H, was 4 O) 1.82 0.11 -0.28", "O 99 (In3Zn, was In2Zn2) 1.91 0.07 0.20", "O 140 (InZn3) 2.41 0.22 0.26", "O 148 (In4) 2.53 -0.13 -0.35", "Zn 31 (4 O) 2.60 0.02 -0.13", "O 91 (In2Zn2) 2.60 -0.28 -0.20", "O 153 (InZn3) 2.60 0.02 0.07", "O 147 (Zn4) 2.62 0.23 -0.25", "Zn 70 (4 O) 2.75 0.14 0.12", "In 11 (6 O) 2.84 0.38 -0.07", "O 108 (InZn3) 2.85 -0.22 -0.13", "O 75 (Zn4) 2.91 -0.09 -0.28", "Zn 39 (4 O) 2.99 -0.08 -0.04", "O 137 (In3Zn) 3.00 -0.04 -0.26", "O 77 (In2Zn2) 3.03 0.07 0.01", "Zn 53 (4 O) 3.04 0.09 -0.15", "Zn 26 (4 O) 3.08 -0.25 0.02", "In 12 (5 O) 3.20 0.15 0.00", "O 83 (In3Zn, was In2Zn) 3.34 0.20 -0.01", "O 104 (Zn4) 3.35 0.21 -0.08", "O 121 (In2Zn) 3.36 -1.02 -0.32", "Zn 42 (4 O) 3.41 -0.27 -0.14", "O 112 (In2Zn2) 3.50 0.44 0.07", "In 1 (6 O) 3.50 -0.37 -0.16", "Zn 40 (4 O) 3.57 0.10 -0.12", "O 74 (In2Zn2) 3.58 0.29 0.18", "In 8 (4 O) 3.59 0.27 0.11", "Zn 47 (4 O) 3.68 0.14 0.15", "O 128 (Zn4) 3.76 -0.16 0.10", "Zn 24 (4 O) 3.83 -0.70 -0.35"]}, "initial-state_shifts_in_r²SCAN_of_the_cell's_83_O": {"mean_change_from_the_perfect_film_of_the_17_within_4_Å_eV": -0.09, "greatest_eV": {"here": 0.83, "at_the_same_sites_in_the_perfect_film": 0.74}, "number_over_+0.8_eV": {"here": 1, "at_the_same_sites_in_the_perfect_film": 0}}, "mean_seconds_for_one_hole_on_16_vCPUs,_with_the_last_two_starting_from_r²SCAN's_orbitals": {"the start in PBEsol": 236, "r²SCAN": 414, "LAK": 597, "HSE06": 2095}, "run_times": ["r²SCAN ground state, with core levels and field gradients, in VASP, 2 runs (156 to 157 atoms): 573 to 615 s each on 16 vCPUs (AMD EPYC).", "single points with a core hole in r²SCAN, then LAK, then HSE06, in VASP, 3 runs (157 atoms): 3,168 to 3,662 s each on 16 vCPUs (AMD EPYC, Intel Xeon).", "LAK ground state, with core levels and field gradients, in VASP (157 atoms): 1,080 s on 16 vCPUs (AMD EPYC).", "HSE06 ground state, with core levels and field gradients, in VASP (157 atoms): 2,369 s on 16 vCPUs (AMD EPYC)."]}